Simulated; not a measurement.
{"formula": "CdBeTe2", "space_group": "Pmc2_1", "property": "second-order optical susceptibility", "method": {"name": "r²SCAN perturbation theory to third order, for the electrons at low frequency with the ions held, on the structure from r²SCAN+rVV10", "program": "The DFT code, with our own scripts for the figures over directions", "known_error": "In our tests on 17 crystals with gaps over 1.5 eV in r²SCAN, a main entry was typically 15% from the one measured with infrared light and at worst 3 times it, in NaNO₂, and small entries were far rougher."}, "notes": ["The response has local fields but no excitons, and keeps r²SCAN's own gap, which is about 2.1 eV on its k-mesh, though a mesh can miss the band edges.", "d is half of χ⁽²⁾, in Voigt's notation with x, y and z along a, b and c. Symmetry, and Kleinman's at low frequency, gives the entries that aren't listed, and all change sign in the inverted crystal.", "A powder's d is Kurtz and Perry's root mean square over orientations, which ignores phase matching. The largest d is a size, without its sign.", "The values leave out spin–orbit coupling.", "The remaining notes are on the crystal's structure and ground state.", "The gap in r²SCAN+rVV10 is typically 20 to 30% too narrow, by our tests.", "With spin–orbit coupling a gap in r²SCAN+rVV10 is usually too narrow, so it needn't be nearer the real one than the gap without."], "values": {"powder_d_pm_per_V": 19.5, "largest_d_with_pump_and_harmonic_polarised_alike_pm_per_V": 41.3, "light_polarised_for_that_d": "along c", "d_pm_per_V": {"d33": 41.3, "d32": -18.8, "d31": -11.1}, "refractive_indices_for_light_polarised": {"along a": 2.64, "along b": 2.713, "along c": 2.714}, "miller_ratio_pm_per_V": 0.081}, "structure": {"cell": {"a": 4.213, "b": 7.512, "c": 7.067}, "sites": [["Cd", "2a", 0, 0.1721, 0], ["Be", "2b", 0.5, 0.343, 0.4931], ["Te", "2a", 0, 0.1895, 0.3964], ["Te", "2b", 0.5, 0.3661, 0.8405]], "relaxed_in": "r²SCAN+rVV10", "starting_structure": "a calculated one from the Alexandria database"}, "ground_state": {"method": "r²SCAN+rVV10", "program": "dft", "energy_above_hull_meV_per_atom": 40, "magnetic_order": "none"}, "notes_on_the_results": {"notes": ["Miller's ratio is the powder's d over the cube of the mean linear susceptibility. The run bounds its own numerical error at 0.01 pm/V in an entry of d.", "The remaining notes are on the crystal's structure and ground state.", "Another structure of this formula, one built by analogy in space group I-42d, lies 22 meV per atom below the crystal."]}, "run_times": {"this_property": ["r²SCAN DFPT Raman tensors and χ⁽²⁾ with their ground state (8 atoms, 72 k-points, 360-point k-mesh for the density and further k-points of its own for the field's response): 8.4 min on 16 vCPUs (Intel Xeon)."]}}